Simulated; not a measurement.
{"formula": "NaCeIn2Br6", "space_group": "R3", "property": "band gap", "method": {"name": "HSE06, without phonons or spin–orbit coupling", "program": "dft", "known_error": "We have no test on such magnets, and in our tests on 44 magnetic insulators of 3d metals HSE06 missed the measured gap by 0.7 eV on average."}, "notes": ["The least direct gap is taken within one spin.", "HSE06's band edges were sought on its k-mesh, at points where the ground state's bands lie at or near their edges, and where its own levels pointed to a narrower gap. So a place that symmetry doesn't fix is usually taken from those bands, and is only rough.", "HSE06 with spin–orbit coupling isn't set up here for magnets.", "Spin–orbit coupling, which is left out, splits a partly filled f shell, and may change this gap markedly.", "Coordinates of k are in the reciprocal axes of the conventional cell.", "The remaining notes are on the crystal's structure and ground state.", "r²SCAN+U can choose the wrong magnetic order, or give one to a crystal that really has none."], "caution": "The crystal's structure or ground state is in some doubt; see the notes after the results.", "structure": {"cell": {"a": 8.008, "c": 19.684}, "sites": [["Na", "3a", 0, 0, 0], ["Ce", "3a", 0, 0, 0.4957], ["In", "3a", 0, 0, 0.282], ["In", "3a", 0, 0, 0.7862], ["Br", "9b", 0.0844, 0.3457, 0.5708], ["Br", "9b", 0.0819, 0.7244, 0.0688]], "relaxed_in": "r²SCAN+U (U = 1 eV on Ce)", "starting_structure": "a calculated one from the Alexandria database"}, "values": {"band_gap_eV": 4.14, "gap_type": "between opposite spins", "valence_top_at": "near k = (0, 0, 1)", "conduction_bottom_at": "zone-boundary point k = (0.5, 0, 0.5)", "least_direct_gap_eV": 4.19, "least_direct_gap_at": "near k = (0, 0, 1)", "band_gap_with_spin_orbit_eV": null, "sizes_of_the_largest_moments_within_atomic_spheres_μB": {"Ce": 0.99}}, "ground_state": {"method": "r²SCAN+U", "program": "dft", "energy_above_hull_meV_per_atom": 35, "band_gap_eV": 2.13, "magnetic_order": "ferromagnetic", "kind_of_order_is_decided_in_this_method": false}, "notes_on_the_results": {"notes": ["The valence top is in the minority spin, and the conduction bottom in the other.", "The remaining notes are on the crystal's structure and ground state.", "The magnetic order is undecided, since the lowest states are too close to rank with confidence. The spins lie 8.0 Å or more apart and hardly couple, so they would be paramagnetic at all but the lowest temperatures."]}, "run_times": {"this_property": ["HSE06 single point with band energies (10 atoms, 3×3×3 k-mesh, bands at 4 k-points, spin-polarised): 4.8 min on 16 vCPUs (Intel Xeon)."]}}